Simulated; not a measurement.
{"formula": "BaSb2F12", "space_group": "P-1", "property": "point defect", "of": {"defect": "Sb vacancy"}, "method": {"name": "r²SCAN+rVV10 supercell at one k-point, searched from several starting structures in PBEsol, corrected for its size, and set against HSE06's band edges", "program": "VASP 6.6.1, with our DFT code for the band edges and the permittivity, and pydefect 0.10.1 for the correction", "known_error": "This sort of defect wasn't checked systematically, but donors' levels deeper than 0.1 eV were 0.4 eV from measured ones on average, and anion vacancies' 0.6 eV; formation energies were 0.5 eV off for Schottky and Frenkel pairs, nearly all in halides, and a like calculation of neutral oxygen vacancies was 0.8 eV off."}, "notes": ["Charges from +3 to −5 were calculated, in a supercell of 60 atoms whose images lie 9.8 Å apart. There, at one mean-value k-point, away from Γ, VASP relaxed 80 defect structures with PBEsol, and then, with r²SCAN+rVV10, the best at each charge that the defect held. A relaxation stops, often at its first step in the second functional, once it is predicted to gain under 4 meV more in the first or 8 meV in the second, and that gain is counted. One that runs out of steps may have up to 50 meV left. The size correction (after Kumagai and Oba) uses a static permittivity of 5.1 to 6.2 by axis.", "Only the nearest neighbours are listed, so longer bonds may be left out.", "The remaining notes are on the crystal's structure and ground state.", "The gap of a halide in r²SCAN+rVV10 is typically 25 to 35% too narrow, by our tests."], "caution": "Some of these results are doubtful; see the notes after them.", "values": {"stable_charges": null, "transition_levels": null, "formation_energy_with_fermi_level_at_valence_band_top_eV": null, "formation_energy_with_fermi_level_in_mid_gap_eV": null}, "structure": {"cell": {"a": 4.916, "b": 4.924, "c": 8.864, "alpha": 101.96, "beta": 91.98, "gamma": 96.94}, "sites": [["Ba", "1a", 0, 0, 0], ["Sb", "2i", 0.4023, 0.3105, 0.7181], ["F", "2i", 0.1253, 0.4637, 0.8501], ["F", "2i", 0.1724, 0.9657, 0.7027], ["F", "2i", 0.2405, 0.4017, 0.547], ["F", "2i", 0.3116, 0.8524, 0.3812], ["F", "2i", 0.3781, 0.336, 0.2176], ["F", "2i", 0.4593, 0.7797, 0.092]], "relaxed_in": "r²SCAN+rVV10", "starting_structure": "a calculated one from the Materials Project"}, "ground_state": {"method": "r²SCAN+rVV10", "program": "our DFT code", "energy_above_hull_meV_per_atom": 0, "magnetic_order": "none"}, "notes_on_the_results": {"notes": ["The band edges are HSE06's, by our DFT code, 7.4 eV apart. Aligned by the mean electrostatic potential, HSE06's valence-band top lies 1.13 eV below r²SCAN+rVV10's, and its conduction-band bottom 0.51 eV above r²SCAN+rVV10's, whose gap is 5.75 eV with the supercell's settings. These values leave out spin–orbit coupling, which hardly changes the ground state's gap. Unless it is said below, a deep level stays put while those edges move, so its depth changes by that edge's shift.", "The defect's levels aren't settled, since at a charge of +1, 0 and −1 a run didn't finish or didn't settle, and at a charge of −4 and −5 the whole cell rearranged. Started from the same rearrangement, the perfect supercell gains nothing that matters in PBEsol, so the rearrangement is the defect's own, and reaches too far for this cell.", "The study goes on without counting those runs of the defect, so none of the numbers below is settled. That leaves no calculated state at a charge of −4 and −5, though one there may be stable. It may lie far lower, so any formation energy below may be far too high, and any charge beyond those that were calculated is a guess. As the Fermi level rises through the gap, the defect's charge goes from +3 to +2, then +1, then 0, then −2, then −3. (+3/+2) lies 0.25 eV above the valence-band top and 7.14 eV below the conduction-band bottom. (+2/+1) lies 0.34 eV above the valence-band top and 7.05 eV below the conduction-band bottom. (+1/0) lies 2.25 eV above the valence-band top and 5.14 eV below the conduction-band bottom. (0/−2) lies 3.65 eV above the valence-band top and 3.74 eV below the conduction-band bottom. It takes more than one electron at once, but there the charge −1 lies 0.08 eV higher, so near that a negative U isn't shown. (−2/−3) lies 4.87 eV above the valence-band top and 2.51 eV below the conduction-band bottom.", "At a charge of −3, one F atom nearby moves 1.2 Å away from the site, and then has 1 Sb at 2.13 Å, 3 F at 2.33 to 2.40 Å and 2 Ba at 2.67 to 2.71 Å, while 4 other F atoms move 0.7 to 1.1 Å, and two F have formed a bond of 1.41 Å. At a charge of −2, with one unpaired electron and 99% of the atoms' spin on two F, one F atom nearby moves 1.3 Å away from the site, and then has 1 Sb at 2.00 Å, 3 F at 2.33 to 2.39 Å and 1 Ba at 2.65 Å, while 3 other F atoms move 0.8 to 1.1 Å, and two F have formed a bond of 1.42 Å. At a charge of 0, with one unpaired electron and 66% of the atoms' spin on one F, one F atom nearby moves 2.4 Å, and then has 1 F at 1.79 Å, while one other F atom moves 1.4 Å, and 4 atoms have between them formed 2 F–F bonds of 1.41 to 1.60 Å. At a charge of +1, its 6 nearest F (at first 1.85 to 1.95 Å away) move by 0.1 to 0.4 Å inwards, and 6 atoms have between them formed 3 F–F bonds of 1.42 to 1.44 Å. At a charge of +2, with one unpaired electron and 69% of the atoms' spin on one F, one F atom nearby moves 2.5 Å, into the empty site, and then has 1 F at 1.42 Å, while 2 other F atoms move 1.3 to 2.5 Å, and 6 atoms have between them formed 3 F–F bonds of 1.42 to 1.65 Å.", "Formation energy, not settled: 6.79 eV with the Fermi level in mid-gap (4.04 eV at the valence-band top and −3.11 eV at the conduction-band bottom), under the conditions of growth that favour the defect most, with a chemical potential, counted from the element at 0 K, of −9.96 eV for Sb, in equilibrium with F₂ gas at 1000 K and 1 bar and solid BaSbF₇ (structure by analogy). Under the conditions that favour it least, it costs 7.96 eV more. Where the energy is below zero, the defect would form until it had moved the Fermi level.", "At a charge of −1 the defect can capture a hole from the valence-band top, which frees 3.73 eV. Its luminescence isn't settled, since its levels aren't, so these numbers are only for information. The atoms then rearrange, by 11.6 amu^½ Å in mass-weighted distance, and give 1.91 eV to phonons, so the emission peaks at 1.82 eV. Of that relaxation, 0.52 eV is the correction for the cell's size, mostly for the ions' polarisation beyond it. The motion and its forces are only those within the cell. An atom moves by 1.5 Å or more, so that distance is too long if a like site lies nearer. By the forces that set off that motion, the phonons' mean energy is 18 meV, and so the Huang–Rhys factor is 105. That makes the band 0.44 eV wide at half its height in the cold, and 0.75 eV at 300 K. The two states' parabolas cross 0.43 eV up, which is the classical barrier to capture without light. Any error in HSE06's gap passes into these energies. This capture is at the level (0/−1), 3.73 eV above the valence-band top and 3.66 eV below the conduction-band bottom. That isn't among the levels above, since the state at a charge of −1 misses being stable by 0.08 eV where it comes nearest. In that state, one F atom nearby moves 1.0 Å, and then has 1 F at 1.70 Å, while 5 other F atoms move 0.5 to 1.0 Å, and 5 atoms have between them formed 3 F–F bonds of 1.41 to 1.70 Å.", "At a charge of +1, 0, −1, −3, −4 and −5 at least one starting structure didn't settle, or rearranged the whole cell, and is left out. At a charge of −3 or above, the vacancy's holes can bond the anions around it in many ways. So further starting structures brought those anions together, or moved one towards the empty site. The most promising new structures, if any, were also relaxed in r²SCAN+rVV10, and count where it finds them clearly lower. A still lower one isn't ruled out. That near the valence-band top, and at so high a charge, (+3/+2) may not lie in the gap at all, given the error of the correction for the cell's size.", "These further numbers aren't settled. States at a charge of −4 and −5 aren't counted, since the whole cell rearranged. If they are counted, then by r²SCAN+rVV10's own states, at +3, +2, +1, 0, −1, −2, −3, −4 and −5, (−3/−5) lies 1.65 eV below the conduction-band bottom, and the uncounted state at a charge of −4 misses being stable by 0.04 eV.", "The remaining notes are on the crystal's structure and ground state.", "The crystal's relaxation began in space group P1 with 15 atoms in the primitive cell, and ended within 0.03 Å of the higher symmetry of space group P-1."]}, "run_times": {"this_property": ["Our DFT code, r²SCAN single point (15 atoms, 48 k-points): 14 s on 4 vCPUs (AMD EPYC).", "Our DFT code, r²SCAN single point (15 atoms, 192 k-points): 14 s on 16 vCPUs (AMD EPYC).", "Our DFT code, r²SCAN single point with band energies, 2 runs (15 atoms): 9 s (96 k-points, bands at 4 k-points) and 17 s (48 k-points, bands at 184 k-points) on 16 vCPUs (AMD EPYC).", "Our DFT code, r²SCAN single point with band energies (15 atoms, 48 k-points, bands at 37 k-points): 22 s on 4 vCPUs (AMD EPYC).", "Our DFT code, HSE06 single point with band energies (15 atoms, 24 k-points, bands at 3 k-points): 69 s on 16 vCPUs (AMD EPYC).", "Our DFT code, r²SCAN DFPT Γ-point phonons, permittivity and Born charges with their ground state (15 atoms, 48 k-points, further k-points of its own for the field's response): 32 s on 16 vCPUs (AMD EPYC).", "pydefect, finite-size charge corrections, 68 runs: 2 to 3 s each on 4 vCPUs, summing to 2.6 min.", "Its runs, timed or not, include those on the perfect crystal, and any on an element, but not those behind its hull of competing phases."]}}